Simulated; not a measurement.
{"formula": "Sc2ZrCo", "space_group": "Cmcm", "property": "optical response and colour of a metal", "method": {"name": "r²SCAN", "program": "dft", "known_error": "In our tests on 21 metals, its reflectance near 633 nm missed the measured one by 4 percentage points in the median, but by 19 to 28 in copper, TiN and AuAl₂, and in an earlier test by 38 in VN."}, "notes": ["The spectrum is that of independent particles, without local fields or spin–orbit coupling. The free electrons' damping isn't calculated, but taken as 0.1 eV. The transitions between bands are smeared by 0.1 eV, and their lifetimes, which would smooth peaks and dips, are left out.", "A reflectance is a flat surface's at normal incidence, and the colour is that of its mirror reflection in daylight. They and ε are means over polarisations. The film is free-standing and has that mean ε, and the sunlight is AM1.5G. The sphere is far smaller than the wavelength, and a value for a range is a mean over photon energy.", "The lowest plasmon is taken as the first energy at which ε₁ rises through zero with an ε₂ under 2, or under 5 if that zero is sharp. The strongest peak of energy loss can lie far higher. Over 8 eV ε₁ often grazes zero, so the plasmon can be many eV wide, and another zero could have counted. Its energy hasn't been tested against measurement.", "The remaining notes are on the crystal's structure and ground state.", "r²SCAN puts the magnetic metals Cr, Fe and Co too low in energy beside many of their compounds, so one that has been made can seem unstable, most of all where that element is among its competing phases."], "structure": {"cell": {"a": 3.302, "b": 10.996, "c": 8.872}, "sites": [["Sc", "8f", 0, 0.1386, 0.071], ["Zr", "4c", 0, 0.4255, 0.25], ["Co", "4c", 0, 0.7553, 0.25]], "relaxed_in": "r²SCAN", "starting_structure": "a calculated one from the Alexandria database"}, "values": {"unscreened_plasma_energy_of_free_electrons_eV": 2.79, "least_unscreened_plasma_energy_over_polarisations_eV": 1.47, "polarisation_of_plasmon_and_onset": "along a", "lowest_plasmon_eV": 14.74, "interband_onset_eV": null, "reflectance_percent": {"450 nm": 51, "550 nm": 54, "633 nm": 52, "650 nm": 52}, "permittivity_at_633_nm": {"ε1": 2.8, "ε2": 20}, "interband_ε2": {"0.5 eV": 58, "0.75 eV": 44, "1 eV": 35, "1.25 eV": 28, "1.5 eV": 25, "2 eV": 21, "3 eV": 14, "5 eV": 6.8}, "colour_CIELAB": {"L*": 78, "a*": -2, "b*": 2, "C*": 3}, "sunlight_absorbed_by_an_opaque_piece_percent": 43, "daylight_through_a_10_nm_film_percent": 22, "width_of_hyperbolic_range_eV": 0.0, "absorption_of_a_small_sphere_in_water_um2_per_um3": {"400 to 700 nm": 15, "700 to 1350 nm": 5.2}, "mean_interband_ε2_from_800_to_2500_nm": 37}, "ground_state": {"method": "r²SCAN", "program": "dft", "energy_above_hull_meV_per_atom": 52, "magnetic_order": "none"}, "notes_on_the_results": {"notes": ["The free electrons' plasma energy is 2.79 eV (4.0 along a, 2.3 along b and 1.5 along c). The plasmon is given for light polarised along a, where the crystal conducts best. That polarisation's ε₁ first rises through zero at 1.36 eV, but with an ε₂ of 28 that is too damped to count as a plasmon. The lowest zero that is sharp, or has little loss, is the plasmon at 14.74 eV. By axis, the lowest plasmons are: none under 8 eV (a zero at 1.36 eV is too damped) along a, none under 8 eV (a zero at 0.30 eV is too damped) along b and 7.04 eV (a zero at 0.10 eV is too damped) along c.", "Up to 8 eV, the mean ε₂ of the transitions between bands has a local peak of 3.7 at 7.5 eV. For light polarised along a, the ε₂ of the transitions between bands is already over 1 at 0.3 eV, the lowest energy that is looked at, so no onset is given. A clear window, in which it stays under 1 just above the plasmon, is looked for only where the plasmon lies under 5 eV.", "At 633 nm, depending on the polarisation, it reflects 54% along a, 51% along b and 49% along c, a contrast of 4 points by the unrounded values.", "The absorption of a small sphere of it in water has no strong, clear peak between 0.5 and 5 eV, but rises to 78 μm² per μm³ by 5 eV. The sphere's plasmon needs ε₁ near −3.5 and a small ε₂.", "From 0.3 eV, the lowest energy that is looked at, to 1.36 eV, ε₁ is negative for one polarisation and positive for another, and that is the widest of several such stretches. But to count as hyperbolic it has to be larger in size than ε₂ in both, and no such range is 0.05 eV wide. Within that stretch it comes nearest at 0.31 eV, where ε is −112 + 114i along a, 2.5 + 74i along b and 51 + 62i along c."]}, "run_times": {"this_property": ["r²SCAN single point with independent-particle optics (8 atoms, 432 k-points, 216-point k-mesh for the optics, 141 bands, k·p interpolation between the k-points): 1.7 min on 4 vCPUs (AMD EPYC)."]}}